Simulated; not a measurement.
{"formula": "LuNbO4", "space_group": "P2/c", "property": "surface energy and band edges", "of": {"face": "(1 1 -1)", "termination": "O, with 2 O at 0.21 Å beneath it as cut"}, "method": {"name": "r²SCAN on a slab, with HSE06 for the band edges that are marked so", "program": "dft", "known_error": "In our tests on ten faces, ionisation energies were on average 0.4 eV off in HSE06 and 0.8 in r²SCAN, and up to 1.1 and 1.7 too low (MgO), and seven faces' affinities 0.3 and 0.4 eV off on average, and up to 0.9 and 1.2; the surface energy is untested."}, "notes": ["The band edges are the crystal's own, and leave out the face's states in the gap.", "The cut breaks 8.8 Lu–O (2.29 to 2.32 Å) and 4.4 Nb–O (1.96 Å) bonds per nm², for the two new faces together.", "The slab is bare and stoichiometric. A learned potential (PET-OMat) chose its cut and starting positions, from which r²SCAN relaxed it, with its middle held. A reconstruction may have been missed.", "The remaining notes are on the crystal's structure and ground state.", "In a wide-gap oxide of Ti, V, Nb, Ta, Mo or W, the gap in r²SCAN is typically 0 to 15% below the measured edge of absorption, by our tests."], "values": {"surface_energy_J_per_m2": 0.97, "ionisation_energy_eV": 7.51, "electron_affinity_eV": 3.67, "ionisation_energy_hse06_eV": 8.27, "electron_affinity_hse06_eV": 3.3, "gap_at_face_eV": 3.66, "filled_surface_states_above_valence_top_eV": 0.18, "tensile_surface_stress_averaged_over_directions_N_per_m": 2.6, "outer_atoms_move_out_from_slab_middle_A": {"O": 0.14}}, "structure": {"cell": {"a": 5.051, "b": 5.358, "c": 5.246, "beta": 95.29}, "sites": [["Lu", "2e", 0, 0.2409, 0.25], ["Nb", "2f", 0.5, 0.7088, 0.25], ["O", "4g", 0.2503, 0.0744, 0.5891], ["O", "4g", 0.2605, 0.4403, 0.9799]], "relaxed_in": "r²SCAN", "starting_structure": "a calculated one from the Materials Project", "slab": {"atoms": 72, "thickness_A": 18.6, "surface_cell": {"a": 6.94, "b": 7.36, "gamma": 116.8}}}, "ground_state": {"method": "r²SCAN", "program": "dft", "energy_above_hull_meV_per_atom": 0, "magnetic_order": "none"}, "run_times": {"this_property": ["The learned potential PET-OMat, first guess at the structure, which DFT may not use (12 atoms): 9 s on 4 vCPUs (AMD EPYC).", "The learned potential PET-OMat, screening and relaxations of candidate slabs, 3 runs (at most 128 atoms): from 65 s (1 face) to 6.8 min (13 faces) on 16 vCPUs (Intel Xeon), summing to 11 min.", "r²SCAN relaxation in a fixed cell, 6 runs (cell with vacuum): from 15 s (24 atoms, 16 k-points, 7 steps) to 37 s (72 atoms, 9 k-points, 7 steps) on 16 vCPUs (AMD EPYC), summing to 2.1 min.", "r²SCAN single point, 9 runs: from 5 s (12 atoms, 80 k-points) to 35 s (48 atoms, 4 k-points, cell with vacuum) on 4 vCPUs (AMD EPYC), summing to 2.4 min.", "r²SCAN single point, 3 runs (cell with vacuum): from 12 s (36 atoms, 16 k-points) to 23 s (72 atoms, 9 k-points) on 16 vCPUs (AMD EPYC), summing to 50 s.", "r²SCAN single point with band energies, 3 runs (cell with vacuum): from 25 s (36 atoms, 16 k-points, bands at 38 k-points) to 48 s (72 atoms, 9 k-points, bands at 20 k-points) on 16 vCPUs, summing to 99 s.", "r²SCAN single point with band energies, 2 runs (12 atoms, bands at 1 k-point): 6 s (40 k-points) and 7 s (54 k-points) on 4 vCPUs (AMD EPYC).", "HSE06 single point with band energies (12 atoms, 40 k-points, bands at 3 k-points): 12 s on 16 vCPUs (AMD EPYC).", "HSE06 single point, 3 runs (cell with vacuum): from 21 s (24 atoms, 9 k-points) to 59 s (48 atoms, 4 k-points) on 16 vCPUs (AMD EPYC), summing to 1.9 min.", "Together these used 4.9 vCPU-hours.", "These runs were for 3 cuts of its faces together."]}}